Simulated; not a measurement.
{"material": "amorphous SiO₂/largely crystalline HfO₂ with an oxide layer of 50% Pm and 50% Sm, at 10.9×10¹⁴ cations/cm²", "family": "thinner and thicker dipole layers between amorphous silica and largely crystalline hafnia", "design": {"dopant": "Pm", "codopant": "Sm", "share": 50, "cations": 12}, "added_cations_1e14_per_cm2": {"Pm": 5.44, "Sm": 5.44}, "method": "Learned potentials made this structure. NEP89 quenched the two films, and PET-MAD relaxed them, and then, with every mass set to 25 u, melted the middle of the stack at 5000 K, held it at 3200 K for 4.5 ps, cooled it to 1400 K in 9 ps and then to 100 K, and relaxed it. r²SCAN in our DFT code at 500 eV (PAW, Γ point, dipole correction) then relaxed it for up to 12 steps, towards 0.12 eV/Å. Atoms tagged 0 stayed where the potentials put them, and those tagged 2 moved as one body. The undoped stacks' and crystalline oxides' values were calculated beforehand in our DFT code, with the same PAW files. A threshold shift is the vacuum step of a blank, which is the same stack with a layer of HfO₂, less this stack's. The learned potential is poor for open 4f shells, so it melted La in place of Pm, and only the DFT relaxation tells the two apart. There Pm is trivalent, with its 4f electrons held in the core, so their levels are left out of the gap. The learned potential is poor for open 4f shells, so it melted Y in place of Sm, and only the DFT relaxation tells the two apart. There Sm is trivalent, with its 4f electrons held in the core, so their levels are left out of the gap. The blank's layer has as many cations as this one. What HSE06 adds to the blank is taken from a blank with eight. No cell was tested for whether bonds still join the silica to the hafnia.", "check_against_measurements": "At this dose the method failed its check. With La, Al and Y, mean shifts from the blank were 0.37 V off, where predicting no shift gives 0.29, though the three came out in the measured order. From the stack with no layer, which wasn't the check's zero, they were 0.20 V off. The measured values were interpolated or scaled from other doses, and the other elements and quantities are unchecked at this one. No measured shift was compared for Pm. No measured shift was compared for Sm.", "limits": "There is no silicon channel, gate metal or fixed charge, and the layer was put at the interface by hand. The potentials have no explicit long-range electrostatics. PET-MAD's energies favour large dipoles more than r²SCAN's do, so it probably exaggerates differences between layers. The slab's free faces can set its gap. The melt's height is fixed by an assumed volume for each oxide, which the added thickness mostly repeats.", "note": "This is one small glass. Its step scatters from glass to glass by 0.6 to 1.2 V, depending on the layer, so only the mean of many is a prediction. A state's shares are as our DFT code divides it among the atoms, and another division would give other shares.", "caution": "Some of these results are doubtful; see the notes after them.", "zero_of_the_shifts": "The blank only adds HfO₂ to HfO₂, which should shift nothing, yet its vacuum step lies 0.41 ± 0.05 V from that of the stack with no layer, for an unknown cause. So the zero of these shifts is unsure by about that much, and those from the blank were mostly more negative than the measured ones.", "threshold_shift_of_all_cells_V": {"mean": -0.766, "standard_error": 0.071, "cells": 128, "mean_from_the_stack_with_no_layer": -0.356}, "r2SCAN": {"vacuum_step_hafnia_less_silica_eV": 0.257, "slab_gap_eV": 3.563, "highest_filled_state_shares": {"Si": 0.0, "O": 0.95, "Hf": 0.05, "Sm": 0.0, "Pm": 0.0}, "lowest_empty_state_shares": {"Si": 0.09, "O": 0.64, "Hf": 0.02, "Sm": 0.05, "Pm": 0.21}, "threshold_shift_V": -0.962, "largest_force_left_eV_per_angstrom": 0.102, "dopants": {"Pm": {"effective_coordination_number": 4.68, "oxygen_bond_angstrom": 2.323, "share_of_its_oxygens_on_Si": 0.21, "share_of_its_oxygens_on_Hf": 0.64}, "Sm": {"effective_coordination_number": 5.36, "oxygen_bond_angstrom": 2.33, "share_of_its_oxygens_on_Si": 0.3, "share_of_its_oxygens_on_Hf": 0.56}}, "Si_O_Si_bridges": 43, "oxygens_on_one_Si": 10, "O_O_bonds": 0}, "structure_from_the_learned_potentials": {"cell_angstrom": [10.5, 10.5, 31.0], "elements": "Si Si O O Si O Si O O O O O Si O O O Si O O O O Si O O Si O O O O O Si O O O O O O Si O O Si O O O Si O O O O O O Si O Si O O O Si O Si Si O Si Si Si Si Si O Si O Si O O O O Hf O Hf O O Hf O O Hf Hf Hf O Hf Hf O Hf O O O O O O O O Hf Hf O O O Hf Hf O Hf O O O O O Hf O O Hf Hf O O O Hf O O O O O Hf O O O Hf Hf O O O O Hf Hf Hf O O O O Sm O O Pm Pm O Sm O O O Sm Pm Pm O O Pm O Sm O O O Pm O O O Sm Sm O O O", "tags": "111011001010100101001111001110011000111011100111001000000111101000000110222122221111121121111222212122212212221121122211112111211122212211212121111111111111111111111111111111", "positions_angstrom": [[9.341, 6.164, 15.77], [0.568, 4.112, 11.829], [9.617, 7.598, 10.077], [8.092, 8.083, 7.874], [0.168, 2.78, 9.194], [9.498, 4.552, 15.85], [3.524, 4.917, 7.9], [3.116, 3.634, 6.955], [9.631, 7.994, 12.607], [4.098, 6.416, 5.408], [4.506, 5.06, 11.996], [0.769, 2.7, 5.978], [9.116, 6.453, 12.747], [2.774, 8.664, 6.378], [2.64, 6.227, 7.541], [5.202, 2.453, 12.164], [5.498, 5.743, 6.04], [0.186, 4.053, 10.228], [1.29, 6.825, 5.452], [4.812, 10.078, 5.972], [3.843, 8.087, 10.718], [3.159, 4.996, 11.062], [8.548, 6.324, 14.26], [3.5, 0.419, 11.003], [6.309, 0.128, 6.166], [5.06, 5.32, 7.546], [5.653, 9.785, 10.096], [2.201, 6.306, 11.235], [3.414, 4.652, 9.506], [6.863, 2.955, 7.609], [2.055, 2.389, 6.935], [5.089, 1.724, 9.291], [2.77, 8.088, 13.164], [10.346, 6.828, 7.793], [1.585, 2.335, 8.493], [8.13, 5.674, 8.887], [10.238, 1.58, 10.214], [5.802, 3.91, 12.022], [6.852, 4.234, 13.175], [6.619, 6.899, 5.984], [8.792, 1.067, 10.877], [7.714, 1.526, 9.774], [6.197, 7.079, 10.171], [3.594, 10.123, 8.407], [2.75, 7.057, 6.147], [8.037, 6.119, 11.614], [6.468, 4.346, 10.542], [1.208, 8.833, 11.152], [6.418, 1.572, 5.407], [9.166, 7.465, 5.552], [9.226, 9.978, 10.99], [3.431, 10.082, 6.8], [10.021, 4.987, 6.041], [7.791, 7.989, 6.266], [2.642, 0.963, 6.437], [6.151, 4.342, 5.433], [6.517, 0.387, 7.751], [5.45, 8.36, 10.865], [0.136, 2.91, 12.798], [2.509, 7.868, 11.61], [4.388, 0.282, 9.67], [9.66, 3.036, 7.962], [7.177, 5.768, 10.264], [9.029, 7.041, 8.713], [10.364, 6.546, 6.182], [6.956, 3.012, 5.976], [6.589, 1.735, 8.636], [8.534, 3.008, 5.58], [9.867, 3.431, 6.387], [2.198, 3.888, 11.798], [10.083, 8.643, 11.175], [7.341, 9.453, 5.713], [5.987, 7.366, 25.587], [8.379, 9.115, 23.58], [3.179, 0.365, 25.535], [2.256, 3.878, 18.684], [5.658, 2.116, 23.776], [9.796, 0.362, 24.065], [5.986, 0.366, 25.587], [3.13, 9.117, 23.578], [0.457, 6.042, 20.453], [4.049, 4.876, 19.353], [5.525, 6.965, 17.957], [6.671, 1.461, 16.333], [5.143, 4.941, 17.345], [7.13, 9.115, 25.165], [8.07, 1.927, 17.778], [8.699, 2.111, 21.345], [4.545, 7.366, 24.061], [3.295, 0.272, 16.739], [3.376, 9.022, 21.292], [7.366, 0.884, 20.407], [9.798, 0.454, 21.931], [5.658, 5.615, 23.775], [3.129, 2.117, 23.578], [0.737, 0.362, 25.591], [3.129, 5.619, 23.578], [8.583, 6.693, 17.132], [8.427, 3.867, 25.539], [7.874, 5.216, 21.601], [1.882, 5.613, 25.165], [5.986, 3.867, 25.589], [0.407, 9.114, 23.778], [8.019, 8.54, 19.06], [7.132, 5.615, 25.166], [1.882, 2.114, 25.165], [9.668, 3.926, 22.017], [7.131, 2.115, 25.166], [0.737, 3.864, 25.593], [3.178, 3.866, 25.534], [2.173, 7.09, 20.943], [8.317, 1.815, 15.155], [8.379, 2.117, 23.581], [9.938, 8.41, 17.543], [2.906, 2.119, 19.763], [3.179, 7.366, 25.537], [9.794, 7.363, 24.066], [4.546, 3.867, 24.061], [4.332, 0.265, 21.879], [5.302, 2.833, 16.606], [7.118, 3.439, 21.29], [3.671, 5.615, 21.224], [0.407, 5.614, 23.779], [0.002, 7.298, 15.767], [8.72, 9.784, 16.675], [4.456, 7.405, 21.935], [0.406, 2.114, 23.78], [8.06, 0.1, 18.679], [4.373, 3.859, 21.97], [0.62, 5.015, 18.636], [0.738, 7.364, 25.59], [1.883, 9.112, 25.164], [9.795, 3.863, 24.066], [3.171, 4.385, 16.979], [8.428, 7.366, 25.54], [8.428, 0.364, 25.538], [6.221, 0.054, 17.738], [7.262, 6.654, 18.895], [4.546, 0.367, 24.062], [10.307, 9.167, 20.905], [5.657, 9.116, 23.775], [3.616, 9.413, 19.352], [8.379, 5.618, 23.58], [6.21, 0.274, 14.736], [5.085, 0.434, 12.878], [10.05, 10.199, 19.127], [8.402, 1.47, 12.363], [8.731, 10.176, 14.354], [1.541, 0.921, 12.255], [0.176, 7.745, 19.362], [4.692, 9.036, 17.51], [9.932, 2.499, 19.874], [3.151, 0.697, 13.871], [1.54, 2.337, 17.511], [1.859, 0.309, 18.499], [5.212, 2.074, 20.685], [4.914, 6.952, 14.065], [1.117, 9.325, 17.042], [1.582, 10.009, 21.0], [1.58, 2.224, 21.599], [8.907, 5.526, 19.904], [8.698, 3.407, 13.922], [7.005, 4.685, 18.153], [10.341, 5.398, 12.534], [1.862, 4.501, 20.87], [3.106, 2.337, 15.806], [5.395, 5.475, 15.509], [5.834, 8.654, 12.412], [6.495, 6.252, 20.703], [2.19, 9.356, 15.128], [9.159, 3.842, 18.169], [0.473, 10.34, 13.904], [4.007, 8.24, 15.607], [9.886, 7.331, 21.838]]}, "structure_after_r2SCAN": {"cell_angstrom": [10.5, 10.5, 31.0], "elements": "Si Si O O Si O Si O O O O O Si O O O Si O O O O Si O O Si O O O O O Si O O O O O O Si O O Si O O O Si O O O O O O Si O Si O O O Si O Si Si O Si Si Si Si Si O Si O Si O O O O Hf O Hf O O Hf O O Hf Hf Hf O Hf Hf O Hf O O O O O O O O Hf Hf O O O Hf Hf O Hf O O O O O Hf O O Hf Hf O O O Hf O O O O O Hf O O O Hf Hf O O O O Hf Hf Hf O O O O Sm O O Pm Pm O Sm O O O Sm Pm Pm O O Pm O Sm O O O Pm O O O Sm Sm O O O", "tags": "111011001010100101001111001110011000111011100111001000000111101000000110222122221111121121111222212122212212221121122211112111211122212211212121111111111111111111111111111111", "positions_angstrom": [[9.481, 6.034, 15.617], [0.564, 4.119, 11.76], [9.627, 7.568, 10.077], [8.092, 8.083, 7.874], [0.168, 2.764, 9.185], [9.713, 4.438, 15.665], [3.524, 4.917, 7.9], [3.116, 3.634, 6.955], [9.555, 7.995, 12.584], [4.098, 6.416, 5.408], [4.449, 5.116, 11.927], [0.769, 2.7, 5.978], [9.091, 6.43, 12.677], [2.774, 8.664, 6.378], [2.64, 6.227, 7.541], [5.133, 2.468, 12.015], [5.498, 5.743, 6.04], [0.191, 4.065, 10.163], [1.29, 6.825, 5.452], [4.812, 10.078, 5.972], [3.794, 8.096, 10.593], [3.112, 4.995, 10.991], [8.565, 6.181, 14.184], [3.365, 0.463, 10.933], [6.309, 0.128, 6.166], [5.06, 5.32, 7.546], [5.593, 9.841, 10.195], [2.134, 6.29, 11.006], [3.416, 4.573, 9.47], [6.863, 2.955, 7.609], [2.055, 2.389, 6.935], [5.077, 1.728, 9.257], [2.755, 7.88, 13.034], [10.346, 6.828, 7.793], [1.585, 2.335, 8.493], [8.13, 5.674, 8.887], [10.242, 1.568, 10.213], [5.724, 3.928, 11.923], [6.75, 4.259, 13.077], [6.619, 6.899, 5.984], [8.788, 1.033, 10.852], [7.722, 1.538, 9.756], [6.173, 7.105, 10.058], [3.594, 10.123, 8.407], [2.75, 7.057, 6.147], [7.989, 6.106, 11.566], [6.388, 4.371, 10.448], [1.179, 8.833, 11.116], [6.418, 1.572, 5.407], [9.166, 7.465, 5.552], [9.186, 9.947, 10.883], [3.431, 10.082, 6.8], [10.021, 4.987, 6.041], [7.791, 7.989, 6.266], [2.642, 0.963, 6.437], [6.151, 4.342, 5.433], [6.517, 0.387, 7.751], [5.396, 8.329, 10.814], [0.118, 2.877, 12.659], [2.462, 7.82, 11.477], [4.336, 0.319, 9.676], [9.66, 3.036, 7.962], [7.132, 5.78, 10.214], [9.029, 7.041, 8.713], [10.364, 6.546, 6.182], [6.956, 3.012, 5.976], [6.589, 1.735, 8.636], [8.534, 3.008, 5.58], [9.867, 3.431, 6.387], [2.187, 3.9, 11.766], [10.058, 8.644, 11.168], [7.341, 9.453, 5.713], [5.962, 7.082, 25.419], [8.354, 8.831, 23.412], [3.154, 0.081, 25.367], [2.32, 3.672, 18.584], [5.633, 1.832, 23.608], [9.771, 0.078, 23.897], [5.961, 0.082, 25.419], [3.104, 8.832, 23.41], [0.461, 5.806, 20.317], [4.068, 4.692, 19.213], [5.542, 6.666, 17.798], [6.726, 1.322, 16.266], [5.148, 4.717, 17.126], [7.105, 8.831, 24.997], [8.11, 1.655, 17.747], [8.702, 1.836, 21.195], [4.52, 7.082, 23.892], [3.257, 0.059, 16.657], [3.355, 8.764, 21.181], [7.305, 0.644, 20.303], [9.73, 0.159, 21.793], [5.633, 5.331, 23.607], [3.104, 1.832, 23.41], [0.712, 0.078, 25.423], [3.104, 5.335, 23.41], [8.711, 6.474, 16.988], [8.402, 3.582, 25.371], [7.892, 4.95, 21.421], [1.857, 5.328, 24.997], [5.961, 3.582, 25.421], [0.382, 8.83, 23.609], [7.915, 8.272, 18.776], [7.107, 5.331, 24.998], [1.857, 1.829, 24.997], [9.681, 3.65, 21.848], [7.106, 1.83, 24.998], [0.712, 3.579, 25.425], [3.152, 3.581, 25.366], [2.152, 6.866, 20.824], [8.409, 1.772, 15.159], [8.354, 1.832, 23.413], [9.911, 8.224, 17.448], [2.975, 1.932, 19.698], [3.154, 7.082, 25.368], [9.769, 7.079, 23.898], [4.521, 3.582, 23.893], [4.367, -0.02, 21.745], [5.298, 2.631, 16.392], [7.128, 3.177, 21.109], [3.673, 5.371, 21.091], [0.382, 5.329, 23.611], [0.089, 7.203, 15.572], [8.74, 9.616, 16.516], [4.465, 7.142, 21.766], [0.381, 1.83, 23.612], [7.97, -0.174, 18.601], [4.392, 3.611, 21.811], [0.726, 4.851, 18.501], [0.713, 7.079, 25.422], [1.858, 8.828, 24.996], [9.77, 3.579, 23.898], [3.186, 4.142, 16.845], [8.403, 7.082, 25.372], [8.403, 0.08, 25.37], [6.187, -0.085, 17.603], [7.292, 6.339, 18.691], [4.521, 0.083, 23.894], [10.305, 8.9, 20.838], [5.632, 8.832, 23.607], [3.599, 9.175, 19.264], [8.354, 5.333, 23.412], [6.363, 0.172, 14.62], [5.101, 0.398, 12.815], [9.948, 9.902, 19.058], [8.349, 1.392, 12.334], [8.765, 10.193, 14.334], [1.532, 0.983, 12.238], [0.126, 7.51, 19.255], [4.711, 8.78, 17.401], [10.143, 2.153, 19.84], [3.106, 0.751, 13.813], [1.472, 2.183, 17.423], [1.798, 0.129, 18.501], [5.178, 1.8, 20.699], [4.836, 6.825, 13.876], [1.108, 9.101, 17.005], [1.562, 9.782, 20.898], [1.511, 2.103, 21.449], [8.934, 5.218, 19.71], [8.656, 3.393, 13.819], [7.076, 4.438, 17.826], [10.351, 5.419, 12.43], [1.864, 4.265, 20.753], [3.12, 2.083, 15.804], [5.301, 5.347, 15.328], [5.772, 8.484, 12.37], [6.549, 6.004, 20.514], [2.083, 9.166, 15.022], [9.326, 3.566, 17.95], [0.426, 10.271, 13.681], [4.027, 8.119, 15.39], [9.838, 7.03, 21.694]]}, "notes_on_the_results": {"known_limit": "Where our DFT code holds a lanthanide's 4f shell in the core, it uses pslibrary's PAW files with an added f projector. That projector was set by agreement with VASP, so a repeat in VASP isn't wholly independent. "}, "run_times": ["melt and quench of 2 cells with the learned potential PET-MAD, 64 runs (174 atoms): 3,325 to 5,804 s each on 4 vCPUs (AMD EPYC, Intel Xeon).", "r²SCAN relaxation in our DFT code, 128 runs (174 atoms): 193 to 1,130 s each on 16 vCPUs (AMD EPYC, Intel Xeon).", "HSE06 single point in our DFT code, 4 runs (174 atoms): 570 to 1,102 s each on 16 vCPUs (AMD EPYC, Intel Xeon)."]}